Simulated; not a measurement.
{"formula": "Nb14RhSn", "space_group": "Cmmm", "property": "orbital make-up of the electronic states", "method": {"name": "r²SCAN, with Löwdin's projections of the states", "program": "our DFT code", "known_error": "In our tests on 61 crystals, our DFT code and VASP agreed within 0.05 eV on a centre and 1 point on a share nine times in ten, but another choice of orbitals often changes a share by 10 to 60% of itself, and typically moves a centre by 0.1 eV, or by 0.3 for an early metal's d and 0.7 for a metal's p."}, "notes": ["Our DFT code projects the states on free atoms' orbitals, made orthogonal by Löwdin's method, and our own script averages over energy, so counts and shares are approximate.", "A shell's centre is the mean energy of the middle 80% of its filled states, over all its element's atoms, and its marks are the means around their 10% and 90% points. Its count includes its share of the bonds, so a formally empty shell has one too.", "Energies are from the Fermi level, and states are counted down to −12 eV, or −17 for Nb 4d, Sn 5s and Sn 5p. A shell may have gaps between its marks, so its centre is a mean and needn't be a level. Weight in a distant band can pull a mark far out, and the centre too.", "Densities of states are of both spins, and are converged to about 5%, except beside narrow peaks and in dips. Those at the Fermi level are averaged over about 0.1 eV, so beside a steep edge they take in its tail.", "The rest of the states lies in shells that aren't named, such as most elements' outer s, or in no orbital, as between the atoms. Most metals' empty p shells aren't projected on, so their neighbours' counts and shares take in part of that weight.", "These states are calculated without spin–orbit coupling, which would split Sn 5p."], "values": {"filled_shells": {"Nb 4d": {"electrons_per_atom": 4.2, "centre_eV": -1.8, "lower_mark_eV": -3.6, "upper_mark_eV": -0.4}, "Rh 4d": {"electrons_per_atom": 8.2, "centre_eV": -3.03, "lower_mark_eV": -4.0, "upper_mark_eV": -1.1}, "Sn 5s": {"electrons_per_atom": 1.2, "centre_eV": -8.53, "lower_mark_eV": -9.1, "upper_mark_eV": -4.2}, "Sn 5p": {"electrons_per_atom": 2.8, "centre_eV": -3.43, "lower_mark_eV": -5.0, "upper_mark_eV": -0.9}}, "states_at_the_fermi_level_per_eV_per_atom": 0.92, "mean_states_per_eV_per_atom_in_ranges_from_the_fermi_level": {"−1.5 to 0 eV": 1.28, "−0.3 to 0 eV": 1.08, "0 to 0.3 eV": 0.85, "0 to 1.5 eV": 0.73}, "shares_at_the_fermi_level_percent": {"Nb 4d": 79, "Rh 4d": 5, "Sn 5p": 2, "the rest": 13}, "states_at_the_fermi_level_per_eV_per_atom_of_its_element": {"Nb 4d": 0.84, "Rh 4d": 0.74, "Sn 5s": 0.052, "Sn 5p": 0.34}}, "structure": {"cell": {"a": 6.783, "b": 9.243, "c": 9.142}, "sites": [["Nb", "2a", 0, 0, 0], ["Nb", "2b", 0.5, 0, 0], ["Nb", "4e", 0.25, 0.25, 0], ["Nb", "4f", 0.25, 0.25, 0.5], ["Nb", "8n", 0, 0.2448, 0.2558], ["Nb", "8o", 0.263, 0, 0.2491], ["Rh", "2c", 0.5, 0, 0.5], ["Sn", "2d", 0, 0, 0.5]], "relaxed_in": "r²SCAN", "starting_structure": "a calculated one from the Alexandria database"}, "ground_state": {"method": "r²SCAN", "program": "our DFT code", "energy_above_hull_meV_per_atom": 51, "magnetic_order": "none"}, "notes_on_the_results": {"notes": ["Within 1.5 eV of the Fermi level the density of states, per eV and atom and averaged over about 0.1 eV, is highest (1.46) at −1.25 eV. Within 1.5 eV of the Fermi level it is lowest (0.60) at the upper end of that range."]}, "run_times": {"this_property": ["Our DFT code, r²SCAN single point with density of states (16 atoms, 196 k-points, 1,152-point k-mesh for the density of states): 57 s on 16 vCPUs (AMD EPYC)."]}}